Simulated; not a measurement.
{"formula": "La2Ag2O2TeS", "space_group": "P4mm", "property": "effective masses", "method": {"name": "r²SCAN without spin–orbit coupling or phonons, as the bare bands' conductivity masses, averaged over each edge's carriers at 300 K", "program": "The DFT code and BoltzTraP2 26.3.1", "known_error": "In our tests against HSE06 with spin–orbit coupling, r²SCAN's mean masses were 8% off for the electrons of 12 semiconductors and 13% off for the holes of nine, which were mostly too light."}, "notes": ["A carrier's mass is the harmonic mean over directions.", "The distance to the next band is the least at one k-point, among the states within 0.1 eV of the edge.", "Spin–orbit coupling on its heavy atoms can change the masses markedly.", "The remaining notes are on the crystal's structure and ground state.", "r²SCAN puts Cu's and Ag's filled d levels too high, so such a compound's gap is typically 0.6 to 1.1 eV too narrow, and can close.", "With spin–orbit coupling a gap in r²SCAN is usually too narrow, so it needn't be nearer the real one than the gap without."], "values": {"electron_mass_mₑ": 0.39, "electron_masses_by_direction_mₑ": {"in the ab plane": 0.38, "along c": 0.41}, "electron_density_of_states_mass_mₑ": 0.36, "effective_density_of_conduction_states_at_300_K_per_cm3": 5.5e+18, "conduction_bottom_at": "Γ", "distance_to_the_next_conduction_band_eV": 0.86, "hole_mass_mₑ": 0.6, "hole_masses_by_direction_mₑ": {"in the ab plane": 0.44, "along c": 2.0}, "hole_density_of_states_mass_mₑ": 2.0, "effective_density_of_valence_states_at_300_K_per_cm3": 7.3e+19, "valence_top_at": "Γ", "distance_to_the_next_valence_band_eV": 0.0}, "structure": {"cell": {"a": 4.154, "c": 9.546}, "sites": [["Ag", "2c", 0.5, 0, 0], ["La", "1a", 0, 0, 0.3389], ["La", "1b", 0.5, 0.5, 0.589], ["O", "2c", 0.5, 0, 0.4658], ["Te", "1a", 0, 0, 0.7891], ["S", "1b", 0.5, 0.5, 0.1791]], "relaxed_in": "r²SCAN", "starting_structure": "a calculated one from the Open Quantum Materials Database"}, "ground_state": {"method": "r²SCAN", "program": "dft", "energy_above_hull_meV_per_atom": 39, "magnetic_order": "none"}, "notes_on_the_results": {"notes": ["Two bands meet at the valence top, to within 5 meV."]}, "run_times": {"this_property": ["r²SCAN single point with band energies, 3 runs (8 atoms, 64 k-points): from 12 s (bands at 1 k-point) to 27 s (bands at 120 k-points) on 4 vCPUs (AMD EPYC), summing to 58 s.", "r²SCAN single point with band energies, 4 runs (8 atoms, 64 k-points): from 11 s (bands at 252 k-points) to 15 s (bands at 320 k-points) on 16 vCPUs (AMD EPYC), summing to 50 s.", "BoltzTraP2, band interpolation and Boltzmann transport (8 atoms, 3 bands, 632 irreducible k-points): 15 s on 4 vCPUs (AMD EPYC).", "Together these used 18 vCPU-minutes."]}}